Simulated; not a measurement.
{"formula": "UPu3P4", "space_group": "Pm-3m", "property": "Bader charges", "method": {"name": "r²SCAN, with Bader's analysis of the density", "program": "our DFT code", "known_error": "In our tests on over 100 crystals, our DFT code's and VASP's mean charges of an element differed by 0.01 e in the median, and by about 0.3 e at most, in perchlorates, where our DFT code's match a calculation with all the electrons."}, "notes": ["A Bader charge is not an oxidation state: in a salt it's usually smaller, and in an alloy it also counts how the atoms share the space.", "Our own script averages the atoms' charges, and gives any maximum of the density on a bond between two like atoms of a non-metal or metalloid to those atoms.", "Electrons between the atoms, as in an electride, count as an atom's unless the density has a maximum there.", "The values leave out spin–orbit coupling.", "The remaining notes are on the crystal's structure and ground state.", "A partly filled 5f shell has several states in r²SCAN, and a calculation can end in one that is up to 0.1 eV per atom above the lowest, with another gap and another ranking of the magnetic orders. In our tests, r²SCAN's volumes for metals with moments on uranium, plutonium or americium ran from 6% too small to 15% too large.", "The ground state's moments on uranium and plutonium are the spins alone, without the orbital moments that spin–orbit coupling brings. The real moments on uranium and plutonium, and their order, may be quite different, and in many such metals they vanish.", "r²SCAN can give a metal moments that are too large, or that the real one lacks, and can choose the wrong order."], "caution": "The crystal's structure or ground state is in some doubt; see the notes after the results.", "structure": {"cell": {"a": 5.724}, "sites": [["U", "1a", 0, 0, 0], ["Pu", "3c", 0, 0.5, 0.5], ["P", "1b", 0.5, 0.5, 0.5], ["P", "3d", 0.5, 0, 0]], "relaxed_in": "r²SCAN", "starting_structure": "a calculated one from the Alexandria database"}, "values": {"mean_charges_e": {"U": 1.71, "Pu": 1.56, "P": -1.6}, "mean_basin_volumes_Å3": {"U": 21.5, "Pu": 20.7, "P": 26.0}}, "ground_state": {"method": "r²SCAN", "program": "our DFT code", "energy_above_hull_meV_per_atom": 0, "magnetic_order": "antiferromagnetic"}, "notes_on_the_results": {"notes": ["The remaining notes are on the crystal's structure and ground state.", "In its magnetic order, a distortion strains the crystal by up to 1.1%, which is averaged out in the structure that is given.", "DFT can miss strong correlation in the 5f bands of uranium and plutonium, so the real states at the Fermi level may be quite different.", "Spin–orbit coupling takes the ground state's density of states at the Fermi level from 0.82 to 1.01 per eV per atom. So large a change may come from a sharp peak, and is then unreliable."]}, "run_times": {"this_property": ["Our DFT code, r²SCAN single point with Bader charges (32 atoms, 108 k-points, spin-polarised): 4.2 min on 16 vCPUs (Intel Xeon)."]}}